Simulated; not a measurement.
{"formula": "CdF2", "space_group": "Fm-3m", "property": "a first look at the mean thermal expansion and, from orthorhombic up, each axis's", "method": {"name": "quasi-harmonic phonons in a learned potential, starting from the crystal as relaxed in r²SCAN", "program": "the learned potential PET-MAD", "settings": {"potential": "PET-MAD"}, "run_in": "PET-MAD", "by_quantity": ["bulk modulus: PET-MAD, Reuss's bound at 300 K, on a structure that the potential relaxed and DFT didn't", "Grüneisen parameter, linear thermal expansion: PET-MAD, quasi-harmonic to first order, on a structure that the potential relaxed and DFT didn't, at 300 K", "heat capacity: PET-MAD, quasi-harmonic to first order, at constant pressure, on a structure that the potential relaxed and DFT didn't, at 300 K"], "in_general": "The potential, not DFT, relaxes the crystal, whose phonons are calculated with it pulled and pushed. Grüneisen's relation gives the expansion, at the volume of 0 K. A potential's phonons can change erratically with strain. Which axis expands most is often wrong. The potential gives the forces and stresses. Our own scripts relax the crystal and take its compliance and force constants by finite differences, phonopy interpolates those, and the scripts sum over the modes.", "caveats": ["This first-order formula was chosen here over the full quasi-harmonic one because it matched measured expansions better, and this crystal may have been among those compared."]}, "values": {"mean_linear_thermal_expansion_at_300_K_by_a_learned_potential_in_10⁻⁶/K": 19.2, "mean_linear_thermal_expansion_from_300_to_1000_K_by_a_learned_potential_in_10⁻⁶/K": null, "mean_Grüneisen_parameter_at_300_K_by_a_learned_potential": 2.21, "thermal_pressure_coefficient_at_300_K_by_a_learned_potential_in_MPa/K": 6.24, "Reuss_bulk_modulus_at_300_K_by_a_learned_potential_in_GPa": "103.1 (and 112.8 at 0 K without vibrations)", "heat_capacity_at_constant_pressure_at_300_K_by_a_learned_potential_in_J/(K·mol_of_atoms)": 23.2, "thermal_expansion_along_a_at_300_K_by_a_learned_potential_in_10⁻⁶/K": 19.2, "thermal_expansion_along_b_at_300_K_by_a_learned_potential_in_10⁻⁶/K": 19.2, "thermal_expansion_along_c_at_300_K_by_a_learned_potential_in_10⁻⁶/K": 19.2}, "structure": {"cell": {"a": 5.388}, "sites": [["Cd", "4a", 0, 0, 0], ["F", "8c", 0.25, 0.25, 0.25]], "relaxed_in": "r²SCAN", "starting_structure": "a measured one from the Crystallography Open Database"}, "notes_on_the_results": {"notes": ["Thermal expansion, quasi-harmonic to first order, in the learned potential PET-MAD, which learned r²SCAN. The potential itself relaxed the crystal, to 13.00 Å³ per atom, and every value here is for that structure, which DFT didn't relax. The phonons are on a dense mesh, with the crystal pulled and pushed a little. It leaves out electrons, spins, defects, melting and other changes of phase, and any anharmonicity beyond the modes' shift with strain.", "At 300 K the mean linear coefficient is 19.2 × 10⁻⁶/K. The mean coefficient is 10.6 at 100 K, 17.1 at 200 K, 20.1 at 400 K, 20.5 at 500 K and 20.9 at 700 K. By 1000 K its mean length has changed by over 1.7%, beyond which this first-order theory isn't trusted. At face value, and if the crystal stays solid, it gives an average of 20.7 from 300 to 1000 K, which isn't counted as a result. The modes and the stiffness are kept as at 0 K, so a real crystal's coefficient usually rises further when hot.", "At 300 K the coefficient is the mean Grüneisen parameter, 2.21, times the heat capacity, 2.82 J/(K cm³), over three times the bulk modulus, 108.2 GPa by Reuss's bound, all at the volume that zero-point motion gives at 0 K. The first two multiply to the thermal pressure coefficient, by which the pressure rises at fixed volume: 6.24 MPa/K.", "The lowest third of the modes, at 113 cm⁻¹ on average and with 74% of their kinetic energy on Cd, have a Grüneisen parameter of 2.20, and add 6.9 × 10⁻⁶/K to the mean coefficient. For the middle third (219 cm⁻¹, 77% on F) those are 2.60 and 7.7, and for the highest (346 cm⁻¹, 97% on F) 1.79 and 4.6.", "Zero-point motion changes the static crystal's volume by +0.99%, and warming to 300 K by a further +1.12%. That takes the bulk modulus from the static crystal's 112.8 GPa to 103.1. The heat capacity at 300 K is 22.3 J/(K·mol of atoms) at constant volume, and 23.2 at constant pressure."]}, "run_times": {"this_calculation": ["The learned potential PET-MAD, relaxation (3 atoms): 16 s on 4 vCPUs (AMD EPYC).", "The learned potential PET-MAD, relaxation, and quasi-harmonic phonons in supercells (3-atom unit cell): 47 s on 4 vCPUs (AMD EPYC).", "Together these used 4.2 vCPU-minutes."]}}